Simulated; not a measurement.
{"formula": "MgGa2Te2Se2", "space_group": "C2", "property": "piezoelectric response", "method": {"name": "r²SCAN+rVV10, from the Berry phases and stresses of strained cells, the Born charges and the vibrations at Γ, at 0 K, with the response to a field in r²SCAN", "program": "dft", "known_error": "In our tests of r²SCAN on three crystals like wurtzite, d₃₃ was 2 to 20% from the measured one, and a soft crystal's coefficients, or those whose electrons' and atoms' parts largely cancel, can be much further off."}, "notes": ["The coefficients are the independent ones of one domain, in Voigt's notation, with x along a and y in the plane of a and b. e is for a held strain, and d for a free crystal. Both change sign in the inverted crystal.", "The values leave out spin–orbit coupling.", "The remaining notes are on the crystal's structure and ground state.", "The gap in r²SCAN+rVV10 is typically 20 to 30% too narrow, by our tests.", "With spin–orbit coupling a gap in r²SCAN+rVV10 is usually too narrow, so it needn't be nearer the real one than the gap without."], "caution": "Some of these results are doubtful; see the notes after them.", "values": {"largest_longitudinal_e_C_per_m2": 0.15, "largest_longitudinal_d_pC_per_N": 2.6, "largest_shear_d_pC_per_N": 5.7, "size_of_hydrostatic_d_pC_per_N": 0.1, "largest_longitudinal_g_mV_m_per_N": 31.2, "largest_thickness_coupling_k2_percent": 0.4, "largest_shear_thickness_coupling_k2_percent": 0.6, "largest_clamped_film_e31f_C_per_m2": 0.19, "largest_harvesting_figure_GPa": 0.42, "e_C_per_m2": {"e14": 0.02, "e16": -0.11, "e21": -0.18, "e22": 0.02, "e23": 0.11, "e25": -0.01, "e34": 0.06, "e36": 0.0}, "d_pC_per_N": {"d14": 0.8, "d16": -4.0, "d21": -3.4, "d22": 1.1, "d23": 2.2, "d25": -1.3, "d34": 2.1, "d36": 0.1}, "elastic_constants_GPa": {"C11": 74.1, "C12": 31.1, "C13": 14.3, "C22": 49.0, "C23": 30.4, "C33": 55.4, "C44": 29.7, "C55": 14.9, "C66": 27.7, "C15": -2.0, "C25": -0.4, "C35": 1.5, "C46": -0.1}}, "structure": {"cell": {"a": 8.324, "b": 11.135, "c": 5.902, "beta": 133.15}, "sites": [["Mg", "2a", 0, 0, 0], ["Ga", "2a", 0, 0.5105, 0], ["Ga", "2b", 0, 0.2707, 0.5], ["Te", "4c", 0.2234, 0.6514, 0.4845], ["Se", "4c", 0.2292, 0.379, 0.991]], "relaxed_in": "r²SCAN+rVV10", "starting_structure": "a calculated one, made by putting other elements into a structure from the Materials Project or the Crystallography Open Database and relaxing it with the learned potential PET-OMat"}, "ground_state": {"method": "r²SCAN+rVV10", "program": "dft", "energy_above_hull_meV_per_atom": 36, "magnetic_order": "none"}, "notes_on_the_results": {"notes": ["The longitudinal e is largest in size along (x, y, z) = (0.82, 0.57, 0.00), at −0.15 C/m². Of that, +0.52 comes from the electrons with the atoms held, and −0.67 from the atoms' shifts.", "A plate's most nearly longitudinal thickness vibration has a coupling k² of up to 0.4%, with the plate's normal along (x, y, z) = (0.81, 0.58, 0.00). Along it, the static permittivity with the cell held is 9.5, and the stiffness against stretching is 77 GPa. A shear thickness vibration's k² is up to 0.6%, with the normal along (x, y, z) = (0.51, 0.69, 0.51). Its motion is along (x, y, z) = (0.73, −0.05, −0.68), with an e of 0.12 C/m² in size and a stiffness at zero field of 26.9 GPa. The static permittivity along that normal is 9.6.", "In a film that its substrate holds in the plane, the transverse coefficient e₃₁,f, which is the charge on its faces for a stretch in the plane, is up to 0.19 C/m² in size, with the film's normal along b. With that normal, e₃₁,f is −0.19 C/m² for a stretch along (x, y, z) = (1.00, 0.00, 0.03), against +0.10 for one across that. Of the −0.19, +0.46 comes from the electrons with the atoms held, and −0.65 from the atoms' shifts. The harvesting figure e₃₁,f²/ε is up to 0.42 GPa, with the normal along b, where the film's relative permittivity is 9.9.", "In size, the largest longitudinal d is 2.6 pC/N, along (x, y, z) = (0.84, 0.54, 0.00). The largest voltage coefficient g of a plate with electrodes on its faces, which is d over the free crystal's permittivity, both along its normal, is 31.2 mV m/N, along (x, y, z) = (0.85, 0.53, 0.00). The largest shear coefficient of any cut is 5.7 pC/N in size, with the field along b, and the shear in the plane normal to the field. The hydrostatic coefficient, which is the polarisation that an equal pressure on all sides gives, is 0.1 pC/N in size. For a field along the polar axis, in whichever sense gives the larger result, the least of the three principal strain coefficients is −2.3 pC/N.", "The electrons' and the atoms' parts largely cancel, so e and the figures that follow from it are rough."]}, "run_times": {"this_property": ["r²SCAN+rVV10 finite-difference Γ-point phonons with their ground state (7 atoms, 75 k-points): 2.6 min on 4 vCPUs (Intel Xeon 6975P-C).", "r²SCAN DFPT permittivity and Born charges with their ground state (7 atoms, 75 k-points, further k-points of its own for the field's response): 2.7 min on 4 vCPUs (Intel Xeon 6975P-C).", "r²SCAN+rVV10 single point with Berry-phase polarisation, 9 runs (7 atoms, 5×5×5 k-mesh): 14 to 31 s each on 4 vCPUs, summing to 3.2 min.", "Together these used 34 vCPU-minutes."]}}